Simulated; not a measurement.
{"material": "amorphous SiO₂/largely crystalline HfO₂ with an oxide layer of 75% Ba and 25% Yb", "family": "dipole layers between amorphous silica and largely crystalline hafnia", "design": {"dopant": "Yb", "codopant": "Ba", "share": 75}, "added_cations_1e14_per_cm2": {"Ba": 5.44, "Yb": 1.81}, "method": "Learned potentials made this structure. NEP89 quenched the two films, and PET-MAD relaxed them, and then, with every mass set to 25 u, melted the middle of the stack at 5000 K, held it at 3200 K for 4.5 ps, cooled it to 1400 K in 9 ps and then to 100 K, and relaxed it. r²SCAN in VASP at 420 eV (PAW, Γ point, dipole correction) then relaxed it for up to 12 steps, towards 0.12 eV/Å. Atoms tagged 0 stayed where the potentials put them, and those tagged 2 moved as one body. A threshold shift is the vacuum step of a blank, which is the same stack with a layer of HfO₂, less this stack's. The learned potential is poor for open 4f shells, so it melted Lu in place of Yb, and only the DFT relaxation tells the two apart. There Yb is trivalent, with its 4f electrons held in the core, so their levels are left out of the gap. Our DFT code has no PAW file of Eu, Gd or Yb with 4f in the core, so VASP calculated these cells. The undoped ones are our DFT code's.", "check_against_measurements": "This method missed its check: for six elements, differences between mean shifts were 0.32 V off, where 0.25 was allowed and predicting no change gives 0.44. That supports a large change's direction, and not its size. The other quantities are unchecked. No measured shift was compared for Ba. No measured shift was compared for Yb.", "limits": "There is no silicon channel, gate metal or fixed charge, and the layer was put at the interface by hand. The potentials have no explicit long-range electrostatics. PET-MAD's energies favour large dipoles more than r²SCAN's do, so it probably exaggerates differences between layers. The slab's free faces can set its gap. The melt's height is fixed by an assumed volume for each oxide, which the added thickness mostly repeats.", "note": "This is one small glass. Its step scatters from glass to glass by 0.6 to 1.2 V, depending on the layer, so only the mean of many is a prediction. A state's shares are of its weight inside VASP's PAW spheres, and another division would give other shares.", "zero_of_the_shifts": "The blank only adds HfO₂ to HfO₂, which should shift nothing, yet its vacuum step lies 0.26 ± 0.05 V from that of the stack with no layer, for an unknown cause. So the zero of these shifts is unsure by about that much, and those from the blank were mostly more negative than the measured ones.", "threshold_shift_of_all_cells_V": {"mean": -1.179, "standard_error": 0.086, "cells": 127, "mean_from_the_stack_with_no_layer": -0.911}, "r2SCAN": {"vacuum_step_hafnia_less_silica_eV": -0.42, "slab_gap_eV": 4.078, "highest_filled_state_shares": {"Si": 0.0, "O": 0.92, "Hf": 0.07, "Yb": 0.0, "Ba": 0.0}, "lowest_empty_state_shares": {"Si": 0.18, "O": 0.46, "Hf": 0.18, "Yb": 0.1, "Ba": 0.09}, "threshold_shift_V": -1.358, "largest_force_left_eV_per_angstrom": 0.07, "dopants": {"Ba": {"effective_coordination_number": 5.66, "oxygen_bond_angstrom": 2.691, "share_of_its_oxygens_on_Si": 0.59, "share_of_its_oxygens_on_Hf": 0.59}, "Yb": {"effective_coordination_number": 4.83, "oxygen_bond_angstrom": 2.176, "share_of_its_oxygens_on_Si": 0.91, "share_of_its_oxygens_on_Hf": 0.36}}, "Si_O_Si_bridges": 39, "oxygens_on_one_Si": 18, "O_O_bonds": 0}, "structure_from_the_learned_potentials": {"cell_angstrom": [10.5, 10.5, 30.0], "elements": "Si O O Si O O O O O O O O O O Si O O O O Si O Si O Si O O O Si O O Si O Si Si O O O O O Si O O Si Si Si Si Si O O O O O O Si Si O O O Si Si Si Si O O O O O O Si Si O O O O O Hf O O Hf Hf O O O Hf Hf O Hf O Hf O O Hf O O O O O O O O O O Hf Hf O Hf O Hf Hf Hf O O Hf O O O O O O O O Hf O O O O O O Hf O O Hf O Hf Hf O Hf O Hf Hf Hf O O O O O Yb Ba Ba Yb O Ba Ba O O O Ba O O Ba O", "tags": "01100000110010110111111101010010011001101110101111100110110000110000011012222112121222122211122222122121112111112111221112112121122211112221212211111111111111111", "positions_angstrom": [[5.218, 5.362, 8.226], [2.341, 6.86, 11.512], [9.174, 4.135, 10.044], [4.324, 3.213, 6.337], [1.137, 1.319, 6.153], [6.629, 0.207, 6.355], [0.399, 10.289, 8.307], [4.559, 6.758, 7.667], [2.895, 4.787, 13.005], [2.01, 0.728, 15.894], [2.836, 3.386, 5.695], [2.194, 7.564, 6.883], [0.988, 8.66, 10.261], [7.838, 1.337, 8.472], [1.743, 3.26, 9.551], [10.211, 6.522, 10.325], [4.456, 1.588, 6.466], [8.981, 9.118, 9.905], [4.268, 5.276, 17.09], [0.75, 6.078, 17.689], [5.463, 5.772, 9.779], [4.438, 9.73, 9.679], [1.163, 1.066, 13.477], [4.25, 1.938, 10.972], [0.028, 6.51, 5.734], [8.415, 1.846, 10.959], [10.154, 7.907, 7.888], [0.794, 7.388, 11.29], [5.563, 3.87, 5.461], [4.366, 4.037, 7.759], [9.604, 2.966, 11.072], [4.326, 9.26, 6.514], [7.028, 4.199, 6.162], [10.122, 5.254, 9.332], [0.172, 7.627, 12.712], [3.38, 8.829, 8.879], [7.637, 2.713, 6.371], [7.176, 7.482, 10.976], [3.187, 2.959, 10.212], [1.472, 2.885, 6.431], [4.993, 8.506, 10.588], [8.203, 9.277, 12.606], [5.906, 5.647, 17.156], [0.607, 7.782, 6.564], [3.301, 6.313, 12.725], [0.201, 0.11, 6.685], [7.859, 8.994, 11.078], [4.876, 6.452, 12.173], [9.884, 3.331, 12.599], [1.926, 7.216, 17.333], [3.852, 0.354, 10.691], [1.792, 2.91, 8.023], [9.182, 0.542, 6.374], [5.616, 7.019, 10.849], [7.194, 1.276, 9.991], [9.522, 5.233, 7.784], [5.816, 2.124, 10.422], [0.662, 2.49, 10.558], [10.381, 8.952, 9.12], [7.81, 1.194, 6.871], [5.103, 0.162, 6.907], [3.623, 8.076, 7.453], [1.198, 4.779, 9.486], [6.891, 10.285, 10.585], [5.194, 0.178, 8.515], [0.514, 9.245, 5.85], [6.644, 5.122, 7.458], [0.252, 3.848, 5.958], [9.777, 5.136, 6.197], [0.98, 1.589, 15.019], [3.342, 7.172, 14.118], [8.309, 4.967, 5.475], [2.324, 2.418, 19.498], [5.517, 8.495, 22.715], [5.518, 5.776, 22.53], [2.02, 7.03, 24.112], [2.019, 5.777, 22.53], [7.57, 10.459, 16.253], [9.148, 5.716, 20.279], [5.515, 1.775, 24.103], [7.076, 9.702, 20.836], [3.765, 0.482, 24.468], [5.104, 7.634, 19.904], [7.266, 9.613, 23.0], [0.267, 4.368, 23.018], [2.014, 3.25, 22.721], [9.315, 0.242, 17.206], [7.263, 2.922, 24.538], [9.014, 1.775, 24.106], [9.016, 3.253, 22.725], [0.188, 4.442, 20.857], [1.799, 9.664, 17.205], [0.135, 1.714, 20.739], [7.266, 8.177, 24.534], [2.01, 0.527, 22.517], [9.021, 5.781, 22.536], [9.013, 0.528, 22.517], [2.019, 8.497, 22.714], [10.448, 9.276, 16.45], [0.264, 2.922, 24.539], [5.515, 0.524, 22.516], [3.61, 9.273, 16.304], [3.766, 4.365, 23.01], [1.806, 0.414, 20.249], [10.248, 5.955, 16.45], [5.758, 5.863, 20.424], [3.768, 8.179, 24.533], [3.713, 3.572, 18.638], [5.762, 0.99, 16.772], [0.312, 3.093, 19.343], [7.617, 6.986, 19.928], [4.002, 4.89, 20.343], [5.518, 7.029, 24.113], [6.641, 5.131, 15.841], [7.413, 1.695, 20.578], [9.051, 4.313, 18.816], [7.263, 0.48, 24.473], [3.77, 5.734, 24.485], [3.756, 10.36, 20.92], [5.682, 10.314, 18.563], [2.389, 9.408, 19.058], [3.768, 9.613, 22.996], [7.355, 4.528, 20.877], [0.008, 6.633, 19.077], [7.268, 5.734, 24.49], [0.69, 0.599, 18.323], [9.018, 8.5, 22.722], [5.241, 2.522, 19.586], [9.044, 0.405, 20.366], [5.517, 3.249, 22.719], [0.275, 5.734, 24.493], [2.013, 1.775, 24.105], [9.923, 1.502, 15.586], [5.536, 0.693, 20.428], [7.348, 3.091, 19.127], [5.473, 1.128, 14.84], [0.268, 9.615, 22.998], [0.262, 0.48, 24.474], [9.02, 7.032, 24.119], [6.711, 8.561, 18.998], [7.266, 4.367, 23.015], [9.086, 1.847, 18.694], [3.764, 2.923, 24.534], [0.272, 8.178, 24.532], [5.984, 7.293, 17.305], [6.24, 4.904, 18.585], [1.628, 3.072, 12.759], [7.856, 0.938, 13.721], [2.378, 7.18, 20.251], [3.718, 7.255, 16.195], [8.552, 9.633, 18.771], [4.431, 3.571, 14.831], [3.407, 10.15, 13.737], [1.483, 4.627, 18.18], [4.222, 2.374, 17.144], [6.989, 2.482, 17.237], [9.308, 7.809, 14.65], [3.887, 2.156, 12.516], [1.405, 3.159, 14.882], [8.99, 3.982, 15.797], [0.242, 9.686, 20.901]]}, "structure_after_r2SCAN": {"cell_angstrom": [10.5, 10.5, 30.0], "elements": "Si O O Si O O O O O O O O O O Si O O O O Si O Si O Si O O O Si O O Si O Si Si O O O O O Si O O Si Si Si Si Si O O O O O O Si Si O O O Si Si Si Si O O O O O O Si Si O O O O O Hf O O Hf Hf O O O Hf Hf O Hf O Hf O O Hf O O O O O O O O O O Hf Hf O Hf O Hf Hf Hf O O Hf O O O O O O O O Hf O O O O O O Hf O O Hf O Hf Hf O Hf O Hf Hf Hf O O O O O Yb Ba Ba Yb O Ba Ba O O O Ba O O Ba O", "tags": "01100000110010110111111101010010011001101110101111100110110000110000011012222112121222122211122222122121112111112111221112112121122211112221212211111111111111111", "positions_angstrom": [[5.218, 5.362, 8.226], [2.415, 6.904, 11.469], [9.207, 4.179, 10.077], [4.324, 3.213, 6.337], [1.137, 1.319, 6.153], [6.629, 0.207, 6.355], [0.399, 10.289, 8.307], [4.559, 6.758, 7.667], [2.98, 4.807, 12.96], [2.26, 0.519, 15.592], [2.836, 3.386, 5.695], [2.194, 7.564, 6.883], [0.978, 8.694, 10.278], [7.838, 1.337, 8.472], [1.764, 3.29, 9.536], [10.255, 6.562, 10.294], [4.456, 1.588, 6.466], [8.963, 9.154, 9.837], [4.66, 5.156, 16.839], [1.118, 5.94, 17.414], [5.46, 5.749, 9.768], [4.442, 9.732, 9.672], [1.342, 1.014, 13.221], [4.304, 1.959, 10.922], [0.028, 6.51, 5.734], [8.463, 1.868, 10.934], [10.154, 7.907, 7.888], [0.844, 7.399, 11.294], [5.563, 3.87, 5.461], [4.366, 4.037, 7.759], [9.65, 2.988, 11.074], [4.326, 9.26, 6.514], [7.028, 4.199, 6.162], [10.141, 5.284, 9.327], [0.226, 7.542, 12.726], [3.38, 8.829, 8.879], [7.637, 2.713, 6.371], [7.203, 7.472, 10.831], [3.203, 2.978, 10.204], [1.472, 2.885, 6.431], [5.015, 8.514, 10.576], [8.254, 9.158, 12.551], [6.302, 5.503, 16.871], [0.607, 7.782, 6.564], [3.375, 6.332, 12.681], [0.201, 0.11, 6.685], [7.877, 8.97, 11.027], [4.957, 6.443, 12.139], [9.964, 3.313, 12.605], [2.288, 7.096, 17.09], [3.88, 0.379, 10.665], [1.792, 2.91, 8.023], [9.182, 0.542, 6.374], [5.647, 7.016, 10.804], [7.23, 1.283, 9.993], [9.522, 5.233, 7.784], [5.852, 2.147, 10.356], [0.681, 2.517, 10.518], [10.381, 8.952, 9.12], [7.81, 1.194, 6.871], [5.103, 0.162, 6.907], [3.623, 8.076, 7.453], [1.224, 4.808, 9.456], [6.919, 10.305, 10.612], [5.194, 0.178, 8.515], [0.514, 9.245, 5.85], [6.644, 5.122, 7.458], [0.252, 3.848, 5.958], [9.777, 5.136, 6.197], [1.214, 1.427, 14.793], [3.476, 7.227, 14.036], [8.309, 4.967, 5.475], [2.689, 2.244, 19.194], [5.904, 8.341, 22.397], [5.905, 5.622, 22.212], [2.407, 6.876, 23.794], [2.406, 5.622, 22.212], [7.87, 10.201, 16.004], [9.516, 5.533, 19.978], [5.902, 1.621, 23.786], [7.433, 9.532, 20.549], [4.152, 0.328, 24.15], [5.484, 7.444, 19.592], [7.653, 9.458, 22.683], [0.654, 4.213, 22.7], [2.401, 3.096, 22.404], [9.606, 0.077, 16.962], [7.651, 2.768, 24.22], [9.401, 1.621, 23.788], [9.404, 3.099, 22.407], [0.56, 4.28, 20.551], [2.091, 9.499, 16.964], [0.517, 1.564, 20.437], [7.653, 8.022, 24.216], [2.397, 0.372, 22.199], [9.408, 5.627, 22.219], [9.401, 0.374, 22.2], [2.406, 8.343, 22.396], [10.732, 9.114, 16.225], [0.652, 2.767, 24.222], [5.902, 0.37, 22.198], [4.005, 9.236, 16.16], [4.154, 4.211, 22.693], [2.19, 0.263, 19.965], [10.608, 5.838, 16.183], [6.155, 5.688, 20.12], [4.156, 8.024, 24.215], [4.081, 3.401, 18.384], [6.042, 0.771, 16.522], [0.687, 2.934, 19.046], [7.996, 6.813, 19.637], [4.401, 4.716, 20.043], [5.905, 6.874, 23.795], [7.02, 4.993, 15.538], [7.789, 1.521, 20.266], [9.421, 4.135, 18.518], [7.651, 0.326, 24.155], [4.157, 5.579, 24.167], [4.14, 10.22, 20.617], [6.053, 10.136, 18.311], [2.731, 9.246, 18.796], [4.155, 9.459, 22.679], [7.74, 4.358, 20.572], [0.369, 6.468, 18.802], [7.655, 5.579, 24.173], [1.036, 0.432, 18.039], [9.405, 8.345, 22.405], [5.613, 2.367, 19.304], [9.438, 0.263, 20.084], [5.904, 3.095, 22.401], [0.662, 5.58, 24.176], [2.401, 1.621, 23.787], [10.174, 1.328, 15.37], [5.918, 0.544, 20.139], [7.727, 2.907, 18.82], [5.767, 0.985, 14.599], [0.656, 9.461, 22.681], [0.649, 0.326, 24.156], [9.407, 6.878, 23.801], [7.097, 8.404, 18.756], [7.654, 4.213, 22.698], [9.465, 1.682, 18.41], [4.152, 2.768, 24.216], [0.659, 8.024, 24.215], [6.415, 7.15, 17.018], [6.664, 4.741, 18.28], [1.788, 3.059, 12.66], [8.152, 0.858, 13.597], [2.77, 7.008, 19.955], [4.126, 7.204, 16.045], [8.914, 9.475, 18.524], [4.728, 3.474, 14.638], [3.668, 10.06, 13.565], [1.853, 4.485, 17.89], [4.567, 2.205, 16.887], [7.326, 2.229, 16.972], [9.273, 7.662, 14.661], [3.992, 2.187, 12.465], [1.617, 3.013, 14.764], [9.387, 3.853, 15.529], [0.617, 9.549, 20.604]]}, "run_times": ["melt and quench of 2 cells with the learned potential PET-MAD, 64 runs (161 atoms): 2,278 to 5,481 s each on 4 vCPUs (AMD EPYC, Intel Xeon).", "r²SCAN relaxation in VASP, 127 runs (161 atoms): 1,347 to 9,140 s each on 16 vCPUs (AMD EPYC, Intel Xeon).", "HSE06 single point in VASP, 4 runs (161 atoms): 1,898 to 2,344 s each on 16 vCPUs (AMD EPYC)."]}